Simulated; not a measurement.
{"molecule": "ZnMe(NMe2)", "what": "The cross section and rate for the ionisation of (dimethylamido)(methyl)zinc by electrons, with its polarisability, in the gas", "formula": "C3H9NZn", "ligands": {"Me": "methyl", "NMe2": "dimethylamido"}, "about": "Each species is calculated as one molecule in vacuum, in its lowest form found. Molecules are chosen to fill series, and some have never been made.", "series": ["The ions of MMe(NMe2), in the gas", "The ions of Zn(NMe2)X, in the gas", "The ions of ZnMeX, in the gas", "The ions of ZnMe₂₋ₙ(NMe2)ₙ, in the gas"], "method": {"structure": "The lowest form found of the neutral, a singlet, from starts that the learned potential OrbMol-v2 proposed. It was relaxed in ωB97X-D3(BJ), in PySCF.", "cross_section": "The binary-encounter-Bethe (BEB) model of Kim and Rudd (Phys. Rev. A 50, 3954), a formula with no fitted constant, on the binding and kinetic energies of Hartree–Fock orbitals from PySCF 2.15.1. Those are in def2-TZVP. The level with the largest share (100%) of the orbital that ωB97X-D3(BJ)'s ion lacks is moved to ωB97M-V's vertical ionisation energy, as is any that lies above that, and the others keep Hartree–Fock's energies, which are often too deep. The rates depend strongly on those levels, so they're rougher than the peak. It's the total over all the ions that a collision gives, but leaves out excitation followed by autoionisation. Orbitals of like energies are listed together. Atoms beyond Ne have that basis uncontracted, and SBKJC core potentials, after Huo and Kim (Chem. Phys. Lett. 319, 576). Ionisation from those cores is left out.", "on_G₀W₀'s_levels": "The same sum, on ωB97X-D3(BJ)'s orbitals in that basis, with their binding energies from PySCF's G₀W₀ (density-fitted, by analytic continuation), and with no level moved. Each estimates a band of the photoelectron spectrum, without spin–orbit coupling, though beyond about 20 eV a real band often breaks up into satellites. Levels that DFT puts deeper than 40 eV only keep DFT's energies, and are marked so. A level's make-up is Löwdin's, in the free atoms' orbitals.", "dipole_and_polarisability": "ωB97M-V without its VV10 term, in PySCF, with all electrons in x2c-TZVPPall and diffuse functions. The polarisability is the electronic part alone, from the dipole in small static fields."}, "checks_against_measurements": ["On 13 measured peak cross sections of main-group molecules (etchants, CO2 and halides of Si, Ga, Ge and Sn), BEB on Hartree–Fock's levels is off by a mean of 1.54 Å² (20.6%), and it misses the limits that were set beforehand (20% in values, 50% in their differences, and 85% of those with the right sign). Its mean signed error is -9.8%, and its largest is 3.71 Å². Its differences between related molecules are 38% off, and 10 of the 11 that are clearly not zero have the right sign. On those 13, BEB on G₀W₀'s levels is off by 22.7%, and misses the limits too. On 7 more (alcohols, oxides of nitrogen and C2H2), which are too few to judge, the two are off by 12.5% and 20.6%, or 16.1% and 19.5% with a rough value for SiMe4.", "The rates, and the cross sections away from the peak, aren't checked.", "On 240 measured photoelectron bands up to 20 eV, of 50 small closed-shell molecules with no metal (matched in order), G₀W₀ is off by a mean of 0.24 eV (1.6%) and at most 1.0 eV, which passes the limit of 3% that was set beforehand. On 58 measured first bands of closed shells, many with heavy atoms, G₀W₀ is off by a mean of 0.15 eV (1.3%) and at most 0.5 eV, which passes the limit of 3% that was set beforehand. Radicals' aren't checked.", "On 16 measured polarisabilities (of hydrides, halides, three metallocenes and OsO4), ωB97M-V is off by a mean of 0.31 Å³ (3.6%), which passes the limit of 6% that was set beforehand, as do its trends. It had no case like this one, so this counts as unchecked."], "vertical_ionisation_energy_eV": {"ωB97M-V": 7.54, "PBE0-D3(BJ)": 7.4, "r²SCAN-D4": 7.33, "B2GP-PLYP-D3(BJ)": 7.54, "CCSD(T)": 7.63}, "Hartree–Fock_orbitals_[binding_eV,kinetic_eV,electrons]": [[8.6, 43.8, 2, "moved to the ionisation energy"], [10.7, 32.4, 2], [12.2, 45.2, 2], [13.5, 34.2, 2], [14.3, 28.5, 6], [15.6, 37.5, 2], [16.2, 28.1, 2], [16.6, 37.5, 2], [20.4, 211.2, 2], [21.3, 298.2, 8], [22.4, 85.2, 2], [24.8, 45.2, 2], [25.3, 37.8, 2], [31.5, 47.6, 2], [105.8, 151.2, 6], [158.1, 79.2, 2], [305.4, 436.0, 6], [422.0, 601.9, 2]], "BEB_cross_section_Å²": {"8 eV": 0.093, "10 eV": 0.522, "12 eV": 1.05, "15 eV": 2.26, "20 eV": 5.14, "30 eV": 9.38, "50 eV": 13.0, "70 eV": 13.9, "100 eV": 13.7, "200 eV": 11.2, "500 eV": 6.86, "1000 eV": 4.28}, "its_peak": {"eV": 77, "Å²": 13.9}, "BEB_rate_coefficient_for_Maxwellian_electrons_m³_per_s": {"kT = 2 eV": {"value": 6.4e-16, "with_the_methods'_highest_and_lowest_ionisation_energies": [6.1e-16, 7.2e-16]}, "kT = 3 eV": {"value": 3.8e-15, "with_the_methods'_highest_and_lowest_ionisation_energies": [3.7e-15, 4e-15]}, "kT = 5 eV": {"value": 2e-14, "with_the_methods'_highest_and_lowest_ionisation_energies": [2e-14, 2.1e-14]}, "kT = 10 eV": {"value": 9.8e-14, "with_the_methods'_highest_and_lowest_ionisation_energies": [9.7e-14, 1e-13]}}, "on_G₀W₀'s_levels": {"G₀W₀_levels_[binding_eV,kinetic_eV,electrons,make-up]": [[7.8, 47.2, 2, "74% N 2p"], [10.3, 35.9, 2, "59% C 2p, 21% N 2p"], [11.6, 54.1, 2, "29% C 2p, 26% Zn 4s"], [12.8, 35.0, 2, "52% C 2p, 33% H 1s"], [13.5, 28.0, 2, "59% C 2p, 38% H 1s"], [13.6, 40.9, 4, "56% C 2p, 38% H 1s"], [14.6, 51.6, 2, "47% C 2p, 25% N 2p"], [15.0, 36.9, 2, "52% C 2p, 26% H 1s"], [15.3, 84.1, 2, "41% C 2p, 21% H 1s"], [16.7, 195.5, 2, "62% Zn 3d"], [16.7, 283.5, 6, "93% Zn 3d"], [16.7, 304.9, 2, "100% Zn 3d"], [19.9, 52.2, 2, "29% H 1s, 21% C 2s"], [21.8, 38.3, 2, "53% C 2s, 40% H 1s"], [22.5, 38.3, 2, "48% C 2s, 32% H 1s"], [26.9, 48.0, 2, "44% N 2s, 27% C 2s"], [90.2, 150.6, 6, "100% Zn 3p", "DFT's"], [137.5, 78.8, 2, "99% Zn 3s", "DFT's"], [279.5, 435.6, 6, "99% C 1s", "DFT's"], [391.1, 601.5, 2, "100% N 1s", "DFT's"]], "BEB_cross_section_Å²": {"8 eV": 0.0344, "10 eV": 0.41, "12 eV": 0.987, "15 eV": 2.38, "20 eV": 5.47, "30 eV": 9.99, "50 eV": 13.8, "70 eV": 14.8, "100 eV": 14.6, "200 eV": 12.1, "500 eV": 7.56, "1000 eV": 4.74}, "its_peak": {"eV": 79, "Å²": 14.9}, "BEB_rate_coefficient_for_Maxwellian_electrons_m³_per_s": {"kT = 2 eV": 5.8e-16, "kT = 3 eV": 3.7e-15, "kT = 5 eV": 2.1e-14, "kT = 10 eV": 1e-13}, "agreement": "Its first level, at 7.80 eV, is 3% above ωB97M-V's vertical ionisation energy. Its peak is 7% above that on Hartree–Fock's levels, and its rate at kT = 3 eV is 1% below theirs."}, "in_ωB97M-V": {"dipole_moment_D": 0.4, "mean_polarisability_Å³": 11.2}, "atoms_in_ωB97X-D3(BJ)_Å": "Zn 0.000 0.000 0.000; C -1.680 -0.948 -0.070; H -1.778 -1.642 0.781; H -1.759 -1.544 -0.994; H -2.536 -0.255 -0.041; C 2.263 1.226 1.296; N 1.582 0.888 0.067; C 2.303 1.339 -1.103; H 3.275 0.772 1.352; H 2.397 2.323 1.412; H 1.699 0.873 2.176; H 1.769 1.070 -2.029; H 2.439 2.441 -1.110; H 3.317 0.890 -1.167", "run_times": ["ωB97X-D3(BJ) relaxations of a neutral species, with its vibrations, and its single points in four functionals and with spin–orbit coupling, and its ions at that structure, its Hartree–Fock orbitals and its dipole in small fields, in PySCF (14 atoms): 648 s on 4 vCPUs (Intel Xeon).", "ωB97X-D3(BJ) single points of a neutral and its cation, with the neutral's Hartree–Fock orbitals and G0W0 levels, in PySCF (14 atoms): 91 s on 4 vCPUs (Intel Xeon)."]}